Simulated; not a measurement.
{"formula": "YVO4", "space_group": "I4_1/a", "property": "point defect", "of": {"defect": "Mg on Y's site"}, "method": {"name": "DD-RSH-CAM supercell at one k-point, with the atoms held where r²SCAN left them after a search in PBEsol, and corrected for its size", "program": "VASP 6.6.1, with our DFT code for the band gap and the permittivities, and pydefect 0.10.1 for the correction", "known_error": "Four deep acceptors' levels were 0.4 to 1.2 eV deeper than measured."}, "notes": ["Charges from +1 to −1 were calculated, in a supercell of 60 atoms whose images lie 9.7 Å apart. There, at one mean-value k-point, away from Γ, VASP relaxed eight defect structures with PBEsol, and then, with r²SCAN, the best at each charge that the defect held. A relaxation stops, often at its first step in the second functional, once it is predicted to gain under 4 meV more in the first or 8 meV in the second, and that gain is counted. One that runs out of steps may have up to 50 meV left. The size correction (after Kumagai and Oba) uses a static permittivity of 12.0 to 17.4 by axis.", "VASP then ran DD-RSH-CAM on three of the defect's structures and on the perfect cell, with the atoms held. Those are the states that were stable in r²SCAN or might become so, and the hybrid hasn't tested any other charge. The valence-band top is the perfect cell's highest level, moved by r²SCAN's step from its k-point to the true top, and the gap of 5.7 eV is DD-RSH-CAM's by our DFT code. DD-RSH-CAM's share of exact exchange falls from 100% at short range to 22% at long range, which is the inverse of the crystal's electronic permittivity, and is half way between at 0.3 Å. Where a band edge is made of d levels whose shell isn't full, DD-RSH-CAM's gap can be far too wide: by 1 to 3 eV in the monoxides from MnO to NiO (Liu et al., 2020, J. Phys.: Condens. Matter 32, 015502). In our tests it is 0.7 eV too wide in TiO₂, whose shell is empty, and in LiCoO₂, whose cobalt has no moment, it is 6.5 eV where HSE06 gives 4.2.", "This Mg has no valence electron left to give once the defect's charge is −1, so at +1 the further holes are on the host's atoms, some of which may have formed a new bond. Only the nearest neighbours are listed, so longer bonds may be left out.", "The remaining notes are on the crystal's structure and ground state.", "A real form can lie above another if it is made at high pressure or temperature. DFT can also misrank two forms, as r²SCAN puts rutile above anatase, and hcp Co above bcc.", "In our tests on thirteen oxides of pentavalent V, the gap in r²SCAN was from 13% narrower than the measured one to 30% wider, and more often wider."], "caution": "Some of these results are doubtful; see the notes after them.", "values": {"host_band_gap_eV": 5.71, "stable_charges": [1, 0, -1], "further_charges_may_be_stable": true, "transition_levels": [{"charges": "+1/0", "above_valence_band_eV": 0.57, "below_conduction_band_eV": 5.14}, {"charges": "0/-1", "above_valence_band_eV": 1.59, "below_conduction_band_eV": 4.12}]}, "structure": {"origin_choice": 2, "cell": {"a": 5.028, "c": 11.203}, "sites": [["Y", "4a", 0, 0.25, 0.125], ["V", "4b", 0, 0.25, 0.625], ["O", "16f", 0.1446, 0.0034, 0.2946]], "relaxed_in": "r²SCAN", "starting_structure": "a calculated one from the Materials Project"}, "ground_state": {"method": "r²SCAN", "program": "our DFT code", "energy_above_hull_meV_per_atom": 24, "magnetic_order": "none"}, "notes_on_the_results": {"notes": ["As the Fermi level rises through the gap, the defect's charge goes from +1 to 0, then −1. (+1/0) lies 0.57 eV above the valence-band top and 5.14 eV below the conduction-band bottom. (0/−1) lies 1.59 eV above the valence-band top and 4.12 eV below the conduction-band bottom.", "Counting from the valence-band top, the study from r²SCAN's energies, in HSE06's gap of 4.4 eV, has (0/−1) at 0.75 eV. That puts (0/−1) 3.65 eV below HSE06's conduction-band bottom. That study's energy at a charge of 0 isn't plain r²SCAN's, whose self-interaction tends to spread a carrier. The trapped hole's energy is taken from its orbital, as calculated in the same structure without that carrier.", "At a charge of −1, it has 8 O at 2.29 to 2.39 Å, where Y had 8 O at 2.35 to 2.38 Å. At a charge of 0, with one unpaired electron and 57% of the atoms' spin on one O, it has 8 O at 2.20 to 2.53 Å, where Y had 8 O at 2.35 to 2.38 Å. At a charge of +1, it has 6 O at 1.97 to 2.51 Å, where Y had 8 O at 2.35 to 2.38 Å (of which 2 O are now 2.82 to 3.01 Å away), and lies 0.5 Å off the site, and one O atom has moved 1.6 Å off its site.", "At a charge of +1, DD-RSH-CAM leaves a force of 2.1 eV/Å, net of any in the perfect cell, on an atom, so that state might gain up to some tenths of an eV by relaxing. With self-interaction taken out, the study in r²SCAN traps a hole 0.75 eV from the valence-band top, at a charge of 0. Methods can differ by half an eV or more on such a carrier, even on one structure.", "No starting structure put a second hole into the first one's distortion, so a state with two may lie lower than any here, which would deepen its level or add one.", "In the study in r²SCAN, the last hole at a charge of +1 is bound hardly more deeply, if at all, than one that traps itself in the perfect crystal, which gains 0.31 eV with its self-interaction avoided. So it may belong or pass to the host, and that charge may not be stable.", "The remaining notes are on the crystal's structure and ground state.", "The crystal lies 24 meV per atom above another structure of this formula, a measured one (COD 9009764) in space group I4_1/amd."]}, "run_times": {"this_property": ["Our DFT code, r²SCAN DFPT permittivity and Born charges with their ground state (12 atoms, 75 k-points, further k-points of its own for the field's response): 6 s on 16 vCPUs (AMD EPYC).", "Our DFT code, RPA@r²SCAN dielectric matrix at one q-point with its ground state (12 atoms, 9 k-points, 1,271 empty bands, 150 eV screening cutoff): 18 s on 16 vCPUs (AMD EPYC).", "Our DFT code, DD-RSH-CAM single point (12 atoms, 32 k-points): 17 s on 16 vCPUs (AMD EPYC).", "Our DFT code, DD-RSH-CAM's screened stand-in single point with band energies (12 atoms, 32 k-points, bands at 2 k-points): 28 s on 16 vCPUs (AMD EPYC).", "Our DFT code, r²SCAN single point (12 atoms, 75 k-points): 4 s on 4 vCPUs (Intel Xeon 6975P-C).", "Our DFT code, HSE06 single point with band energies (12 atoms, 32 k-points, bands at 2 k-points): 19 s on 16 vCPUs (Intel Xeon).", "Our DFT code, r²SCAN single point with band energies (12 atoms, 128 k-points, bands at 4 k-points): 6 s on 4 vCPUs (AMD EPYC).", "Our DFT code, r²SCAN DFPT Γ-point phonons, permittivity and Born charges with their ground state (12 atoms, 75 k-points, further k-points of its own for the field's response): 27 s on 4 vCPUs (Intel Xeon 6975P-C).", "pydefect, finite-size charge corrections, 16 runs: 2 to 3 s each on 4 vCPUs (AMD EPYC), summing to 38 s.", "Its runs, timed or not, include those on the perfect crystal, and the semilocal search for the defect's structures."]}}